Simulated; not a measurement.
{"material": "amorphous SiO₂/largely crystalline HfO₂ with an oxide layer of 75% V and 25% Lu", "family": "dipole layers between amorphous silica and largely crystalline hafnia", "design": {"dopant": "Lu", "codopant": "V", "share": 75}, "added_cations_1e14_per_cm2": {"Lu": 1.81, "V": 5.44}, "method": "Learned potentials made this structure. NEP89 quenched the two films, and PET-MAD relaxed them, and then, with every mass set to 25 u, melted the middle of the stack at 5000 K, held it at 3200 K for 4.5 ps, cooled it to 1400 K in 9 ps and then to 100 K, and relaxed it. r²SCAN at 500 eV (PAW, Γ point, dipole correction) then relaxed it for up to 12 steps, towards 0.12 eV/Å. Atoms tagged 0 stayed where the potentials put them, and those tagged 2 moved as one body. The undoped stacks' and crystalline oxides' values were calculated beforehand in the DFT code, with the same PAW files. A threshold shift is the vacuum step of a blank, which is the same stack with a layer of HfO₂, less this stack's.", "check_against_measurements": "This method missed its check: for six elements, differences between mean shifts were 0.32 V off, where 0.25 was allowed and predicting no change gives 0.44. That supports a large change's direction, and not its size. The other quantities are unchecked. No measured shift was compared for Lu. No measured shift was compared for V.", "limits": "There is no silicon channel, gate metal or fixed charge, and the layer was put at the interface by hand. The potentials have no explicit long-range electrostatics. PET-MAD's energies favour large dipoles more than r²SCAN's do, so it probably exaggerates differences between layers. The slab's free faces can set its gap. The melt's height is fixed by an assumed volume for each oxide, which the added thickness mostly repeats.", "note": "This is one small glass. Its step scatters from glass to glass by 0.6 to 1.2 V, depending on the layer, so only the mean of many is a prediction. A state's shares are as the DFT code divides it among the atoms, and another division would give other shares.", "zero_of_the_shifts": "The blank only adds HfO₂ to HfO₂, which should shift nothing, yet its vacuum step lies 0.26 ± 0.05 V from that of the stack with no layer, for an unknown cause. So the zero of these shifts is unsure by about that much, and those from the blank were mostly more negative than the measured ones. This layer's mean shift is negative from the blank and positive from the stack with no layer, so the calculation doesn't show which way it moves a threshold.", "threshold_shift_of_all_cells_V": {"mean": -0.112, "standard_error": 0.066, "cells": 127, "mean_from_the_stack_with_no_layer": 0.15}, "r2SCAN": {"vacuum_step_hafnia_less_silica_eV": -1.495, "slab_gap_eV": 2.329, "highest_filled_state_shares": {"O": 0.91, "Si": 0.02, "Hf": 0.01, "V": 0.01, "Lu": 0.05}, "lowest_empty_state_shares": {"O": 0.28, "Si": 0.01, "Hf": 0.01, "V": 0.7, "Lu": 0.0}, "threshold_shift_V": 0.073, "largest_force_left_eV_per_angstrom": 4.528, "dopants": {"Lu": {"effective_coordination_number": 5.39, "oxygen_bond_angstrom": 2.206, "share_of_its_oxygens_on_Si": 0.23, "share_of_its_oxygens_on_Hf": 0.46}, "V": {"effective_coordination_number": 3.79, "oxygen_bond_angstrom": 1.717, "share_of_its_oxygens_on_Si": 0.43, "share_of_its_oxygens_on_Hf": 0.26}}, "Si_O_Si_bridges": 40, "oxygens_on_one_Si": 16, "O_O_bonds": 0}, "structure_from_the_learned_potentials": {"cell_angstrom": [10.5, 10.5, 30.0], "elements": "O O Si O O O O O O Si Si O Si Si Si O O O Si O O O Si O O O Si Si O O Si O O O Si O Si O O Si O O O O O Si O Si O Si Si O O Si Si Si O O O O O Si O O O O Si Si O O O O Hf Hf O Hf O O Hf O Hf O O Hf Hf O Hf O Hf O O O O O O Hf O O O O O Hf O Hf O O Hf Hf O O Hf O O O O O O O O O Hf O O O O Hf O O Hf Hf Hf O O Hf O Hf Hf O O O O O Hf O O O O O V V O V O Lu O O O O O V O Lu O O O V O O V O", "tags": "10000100011111010100010000011110100100011101110110011100100100010010101011121212111122212122221111112211112121212221212212112212111122222222112211111111111111111111111111", "positions_angstrom": [[5.496, 4.602, 10.291], [2.27, 1.735, 8.522], [4.449, 5.534, 6.324], [8.019, 7.15, 5.332], [8.524, 3.012, 6.556], [0.458, 2.542, 10.456], [5.318, 6.712, 5.584], [0.569, 9.319, 8.772], [6.514, 10.289, 7.822], [1.779, 1.693, 10.111], [5.477, 0.297, 15.243], [5.532, 8.603, 9.586], [0.503, 10.298, 12.119], [0.377, 7.149, 12.345], [6.81, 8.898, 8.64], [7.462, 1.91, 12.689], [5.598, 1.404, 5.959], [8.314, 9.053, 9.282], [6.651, 0.181, 6.224], [6.735, 7.722, 7.53], [9.37, 0.597, 7.975], [7.167, 0.412, 15.023], [8.494, 4.187, 7.669], [1.124, 5.967, 8.447], [9.398, 8.479, 7.023], [2.342, 7.92, 7.301], [1.857, 1.486, 6.934], [9.482, 3.127, 10.268], [1.029, 0.258, 13.621], [7.047, 5.242, 12.454], [8.663, 5.145, 12.747], [7.057, 4.287, 8.369], [5.083, 9.417, 15.899], [2.818, 5.676, 6.23], [5.484, 4.293, 8.714], [4.898, 3.444, 12.436], [4.62, 2.615, 6.457], [8.17, 0.663, 5.787], [8.886, 5.684, 7.253], [3.934, 8.749, 9.925], [0.77, 6.53, 10.9], [6.235, 7.541, 17.278], [1.88, 10.378, 6.702], [4.06, 9.27, 11.471], [8.323, 1.944, 10.301], [1.941, 6.188, 9.882], [4.791, 5.529, 7.92], [5.594, 4.847, 11.915], [7.033, 10.177, 11.556], [1.972, 9.331, 7.936], [1.638, 6.504, 6.981], [9.193, 4.142, 11.519], [0.29, 8.74, 12.085], [4.866, 7.906, 16.491], [9.27, 1.555, 6.652], [6.573, 7.714, 5.91], [3.071, 7.384, 9.857], [0.367, 1.914, 6.375], [4.869, 4.063, 5.725], [4.322, 5.764, 12.351], [4.868, 2.918, 8.058], [9.285, 6.987, 6.37], [3.149, 9.836, 8.928], [8.942, 4.741, 14.315], [9.59, 3.572, 8.697], [6.321, 9.27, 5.437], [8.086, 0.915, 11.521], [9.541, 9.507, 8.279], [1.465, 0.289, 10.91], [3.066, 2.214, 6.137], [2.671, 4.832, 10.352], [0.346, 6.641, 5.979], [4.832, 9.6, 20.619], [8.455, 9.568, 20.498], [10.112, 0.323, 21.034], [3.115, 0.671, 23.131], [10.117, 8.336, 20.799], [8.365, 9.763, 22.652], [4.88, 4.43, 20.457], [6.614, 7.358, 24.665], [10.1, 6.951, 19.23], [8.379, 0.523, 19.092], [10.155, 5.644, 21.011], [6.786, 6.88, 19.013], [10.115, 5.919, 23.142], [3.111, 4.545, 24.616], [8.368, 3.254, 24.239], [9.686, 3.518, 16.88], [4.866, 8.506, 24.236], [6.601, 5.611, 20.997], [1.366, 7.035, 22.85], [4.864, 1.79, 22.845], [4.866, 7.037, 22.848], [3.113, 9.795, 24.599], [3.198, 8.424, 20.537], [8.417, 4.31, 20.605], [2.039, 3.026, 18.017], [4.451, 6.942, 15.305], [4.823, 0.414, 19.056], [8.381, 5.571, 19.117], [10.114, 7.357, 24.665], [3.115, 5.918, 23.142], [2.291, 4.07, 13.066], [1.254, 9.647, 20.468], [3.106, 5.644, 20.977], [1.388, 0.658, 19.03], [6.614, 5.921, 23.139], [2.939, 6.988, 19.158], [10.119, 2.104, 24.659], [1.677, 5.068, 15.94], [8.365, 8.509, 24.237], [0.152, 0.601, 16.407], [8.37, 4.513, 22.659], [1.369, 1.789, 22.84], [1.361, 9.761, 22.652], [6.356, 8.366, 20.313], [6.617, 9.801, 24.608], [1.218, 8.193, 18.936], [4.87, 9.762, 22.653], [10.12, 4.547, 24.616], [1.334, 4.343, 20.515], [3.115, 2.101, 24.665], [6.618, 0.336, 21.035], [1.822, 2.388, 15.278], [4.861, 4.511, 22.66], [4.864, 3.254, 24.24], [6.84, 3.049, 14.924], [6.616, 4.548, 24.61], [3.146, 1.66, 19.245], [5.877, 3.332, 16.781], [6.567, 1.544, 19.289], [4.846, 5.873, 19.072], [8.364, 7.038, 22.848], [10.117, 0.67, 23.132], [6.615, 2.107, 24.661], [1.365, 8.505, 24.237], [6.615, 0.672, 23.134], [3.118, 7.355, 24.668], [10.114, 9.799, 24.607], [8.366, 1.789, 22.846], [4.0, 4.052, 16.131], [3.091, 0.453, 20.993], [1.368, 3.254, 24.238], [1.365, 4.51, 22.657], [6.774, 3.106, 20.533], [5.057, 1.191, 11.01], [3.041, 3.151, 20.564], [1.436, 6.876, 13.487], [0.544, 1.278, 14.968], [8.947, 4.896, 16.202], [9.635, 6.217, 16.942], [5.279, 10.475, 11.958], [1.353, 5.635, 19.011], [10.01, 1.779, 18.313], [8.474, 8.146, 18.956], [9.526, 0.437, 12.008], [4.93, 3.016, 18.738], [7.364, 2.37, 17.702], [10.108, 3.226, 20.008], [7.806, 1.867, 14.358], [7.258, 4.868, 16.683], [3.086, 5.927, 14.187], [9.361, 6.589, 12.571], [9.563, 2.039, 14.479], [4.986, 0.368, 13.676], [3.262, 3.887, 11.78], [5.074, 1.527, 16.182], [2.94, 2.361, 11.007], [2.367, 3.678, 16.41], [3.699, 7.944, 17.635]]}, "structure_after_r2SCAN": {"cell_angstrom": [10.5, 10.5, 30.0], "elements": "O O Si O O O O O O Si Si O Si Si Si O O O Si O O O Si O O O Si Si O O Si O O O Si O Si O O Si O O O O O Si O Si O Si Si O O Si Si Si O O O O O Si O O O O Si Si O O O O Hf Hf O Hf O O Hf O Hf O O Hf Hf O Hf O Hf O O O O O O Hf O O O O O Hf O Hf O O Hf Hf O O Hf O O O O O O O O O Hf O O O O Hf O O Hf Hf Hf O O Hf O Hf Hf O O O O O Hf O O O O O V V O V O Lu O O O O O V O Lu O O O V O O V O", "tags": "10000100011111010100010000011110100100011101110110011100100100010010101011121212111122212122221111112211112121212221212212112212111122222222112211111111111111111111111111", "positions_angstrom": [[5.534, 4.673, 10.277], [2.27, 1.735, 8.522], [4.449, 5.534, 6.324], [8.019, 7.15, 5.332], [8.524, 3.012, 6.556], [0.422, 2.463, 10.438], [5.318, 6.712, 5.584], [0.569, 9.319, 8.772], [6.514, 10.289, 7.822], [1.752, 1.645, 10.089], [5.078, 0.683, 14.895], [5.52, 8.591, 9.573], [0.459, 10.076, 11.866], [0.444, 7.045, 12.279], [6.81, 8.898, 8.64], [7.749, 1.992, 12.718], [5.598, 1.404, 5.959], [8.308, 9.058, 9.285], [6.651, 0.181, 6.224], [6.735, 7.722, 7.53], [9.37, 0.597, 7.975], [6.742, 0.6, 14.662], [8.494, 4.187, 7.669], [1.124, 5.967, 8.447], [9.398, 8.479, 7.023], [2.342, 7.92, 7.301], [1.857, 1.486, 6.934], [9.461, 3.068, 10.223], [0.959, -0.119, 13.392], [7.111, 5.267, 12.409], [8.707, 5.067, 12.642], [7.057, 4.287, 8.369], [4.827, 9.706, 15.454], [2.818, 5.676, 6.23], [5.484, 4.293, 8.714], [4.881, 3.562, 12.37], [4.62, 2.615, 6.457], [8.17, 0.663, 5.787], [8.886, 5.684, 7.253], [3.924, 8.744, 9.909], [0.908, 6.14, 11.013], [6.711, 7.878, 16.345], [1.88, 10.378, 6.702], [4.029, 9.346, 11.425], [8.277, 1.925, 10.257], [2.001, 6.105, 9.854], [4.791, 5.529, 7.92], [5.624, 4.971, 11.887], [6.892, 10.329, 11.625], [1.972, 9.331, 7.936], [1.638, 6.504, 6.981], [9.209, 4.134, 11.408], [0.306, 8.523, 11.624], [5.126, 8.333, 16.254], [9.27, 1.555, 6.652], [6.573, 7.714, 5.91], [3.027, 7.389, 9.888], [0.367, 1.914, 6.375], [4.869, 4.063, 5.725], [4.503, 6.013, 12.382], [4.868, 2.918, 8.058], [9.285, 6.987, 6.37], [3.149, 9.836, 8.928], [9.011, 4.434, 14.141], [9.59, 3.572, 8.697], [6.321, 9.27, 5.437], [8.086, 0.925, 11.518], [9.541, 9.507, 8.279], [1.475, 0.205, 10.787], [3.066, 2.214, 6.137], [2.878, 4.762, 10.136], [0.346, 6.641, 5.979], [5.393, 9.432, 19.612], [8.956, 9.49, 19.545], [10.703, 0.314, 19.967], [3.718, 0.586, 22.222], [10.68, 8.305, 19.889], [8.968, 9.678, 21.743], [5.501, 4.409, 19.631], [7.216, 7.273, 23.757], [10.724, 6.921, 18.372], [8.883, 0.475, 18.096], [10.786, 5.619, 20.126], [7.392, 6.883, 17.901], [10.717, 5.834, 22.233], [3.714, 4.459, 23.707], [8.971, 3.169, 23.33], [9.859, 3.548, 16.719], [5.469, 8.42, 23.328], [7.187, 5.516, 20.106], [1.969, 6.95, 21.941], [5.466, 1.704, 21.937], [5.468, 6.952, 21.939], [3.716, 9.71, 23.69], [3.66, 8.238, 20.028], [9.04, 4.301, 19.727], [2.369, 2.909, 17.367], [4.082, 7.176, 15.696], [5.489, 0.417, 18.167], [9.015, 5.623, 18.306], [10.716, 7.272, 23.756], [3.718, 5.833, 22.234], [2.301, 4.3, 12.857], [1.928, 9.474, 19.623], [3.755, 5.564, 20.091], [2.154, 0.418, 18.184], [7.217, 5.836, 22.23], [3.574, 6.914, 18.483], [10.722, 2.019, 23.75], [1.625, 4.66, 15.439], [8.968, 8.423, 23.328], [0.515, 0.28, 16.113], [8.973, 4.428, 21.75], [1.972, 1.703, 21.931], [1.963, 9.675, 21.743], [7.024, 8.264, 19.408], [7.22, 9.715, 23.7], [1.912, 8.09, 18.071], [5.473, 9.676, 21.744], [10.722, 4.462, 23.708], [1.937, 4.236, 19.634], [3.718, 2.016, 23.757], [7.192, 0.247, 20.082], [1.899, 2.139, 14.689], [5.463, 4.426, 21.751], [5.467, 3.169, 23.332], [6.596, 3.328, 14.421], [7.218, 4.462, 23.702], [3.799, 1.58, 18.377], [5.915, 3.778, 16.234], [7.184, 1.501, 18.263], [5.422, 5.787, 18.103], [8.966, 6.952, 21.939], [10.72, 0.584, 22.224], [7.218, 2.022, 23.753], [1.968, 8.419, 23.328], [7.218, 0.587, 22.225], [3.72, 7.27, 23.759], [10.717, 9.713, 23.698], [8.969, 1.703, 21.937], [4.108, 4.346, 15.364], [3.765, 0.341, 20.084], [1.97, 3.168, 23.329], [1.968, 4.424, 21.748], [7.499, 3.046, 19.472], [5.01, 1.244, 10.643], [3.582, 3.035, 19.759], [1.472, 7.055, 13.484], [0.578, 1.007, 14.662], [9.233, 4.862, 15.921], [10.106, 6.258, 16.214], [5.136, 10.685, 11.782], [1.985, 5.58, 18.171], [10.807, 1.483, 18.022], [9.083, 8.137, 17.981], [9.49, 0.211, 11.772], [5.404, 3.048, 18.072], [7.378, 2.336, 16.452], [10.729, 3.14, 19.396], [7.692, 2.042, 14.448], [7.44, 5.151, 16.388], [3.18, 6.093, 14.104], [9.445, 6.497, 12.62], [9.515, 1.741, 14.556], [4.57, 0.84, 13.348], [3.288, 3.862, 11.641], [4.611, 1.849, 15.911], [2.855, 2.291, 11.082], [2.623, 3.445, 15.705], [4.757, 8.645, 17.913]]}, "run_times": ["melt and quench of 2 cells with the learned potential PET-MAD, 64 runs (170 atoms): 2,165 to 5,495 s each on 4 vCPUs (AMD EPYC, Intel Xeon).", "r²SCAN relaxation, 128 runs (170 atoms): 115 to 897 s each on 16 vCPUs (AMD EPYC, Intel Xeon).", "HSE06 single point, 4 runs (170 atoms): 672 to 1,406 s each on 16 vCPUs (AMD EPYC, Intel Xeon)."]}